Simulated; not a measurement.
{"formula": "BiOI", "space_group": "P4/nmm", "property": "Seebeck coefficient against doping and temperature", "of": {"carriers": "holes"}, "method": {"name": "Boltzmann equation at a constant relaxation time, on HSE06's bands with spin–orbit coupling, as our own script fitted them to its levels and r²SCAN's", "program": "The DFT code and BoltzTraP2 26.3.1", "known_error": "In our only tests with gaps over 1 eV in r²SCAN, on three oxides and TiCoSb, whose gaps reach 2.2 eV, it fell short of all 14 measured coefficients, typically by a third. Our checks add no k-points between the lines that a note describes, so a value can occasionally be off by several times what they show, above all where many bands cross near an edge, as in a supercell."}, "notes": ["Each mass is that of one parabolic band with as many holes and the same conductivity or Seebeck coefficient.", "While one sign of carrier conducts, the coefficient depends on how the relaxation time changes with energy, and not on its length. The second set of values has scattering in proportion to the density of states, which in doped crystals missed measurements by more, nearly always falling short, and sometimes had the wrong sign.", "Doping only moves the Fermi level in the static crystal's bands, which is crude at 10²¹ per cm³. Phonon drag and polarons are left out, and whether the crystal can be so doped or so heated isn't calculated.", "The remaining notes are on the crystal's structure and ground state.", "The gap in r²SCAN+rVV10 is typically 20 to 30% too narrow, by our tests.", "With spin–orbit coupling a gap in r²SCAN+rVV10 is usually too narrow, so it needn't be nearer the real one than the gap without."], "caution": "Some of these results are doubtful; see the notes after them.", "structure": {"origin_choice": 2, "cell": {"a": 3.99, "c": 9.239}, "sites": [["Bi", "2c", 0.25, 0.25, 0.1319], ["O", "2a", 0.75, 0.25, 0], ["I", "2c", 0.25, 0.25, 0.6689]], "relaxed_in": "r²SCAN+rVV10", "starting_structure": "a measured one from the Crystallography Open Database"}, "values": {"net_doping_per_cm3": [1e+18, 1e+19, 1e+20, 1e+21], "seebeck_coefficient_microvolt_per_K": {"300 K": [675, 477, 284, 120], "600 K": [767, 569, 372, 182], "900 K": [808, 609, 411, 216]}, "seebeck_coefficient_with_scattering_by_density_of_states_microvolt_per_K": {"300 K": [604, 406, 216, 65], "600 K": [715, 517, 321, 148], "900 K": [778, 580, 383, 197]}, "seebeck_coefficient_by_axis_microvolt_per_K": {"a": {"300 K": [674, 477, 283, 116], "600 K": [764, 566, 368, 179], "900 K": [805, 606, 408, 213]}, "c": {"300 K": [684, 486, 299, 182], "600 K": [816, 618, 421, 229], "900 K": [842, 643, 445, 244]}}, "conductivity_over_relaxation_time_1e18_per_ohm_m_s": {"300 K": [0.03, 0.3, 2.9, 25], "600 K": [0.023, 0.23, 2.3, 21], "900 K": [0.02, 0.2, 2.0, 19]}, "conductivity_over_relaxation_time_by_axis_1e18_per_ohm_m_s": {"a": {"300 K": [0.043, 0.43, 4.2, 36], "600 K": [0.033, 0.33, 3.3, 30], "900 K": [0.028, 0.28, 2.7, 26]}, "c": {"300 K": [0.0038, 0.038, 0.36, 3.4], "600 K": [0.004, 0.04, 0.4, 4.2], "900 K": [0.0042, 0.042, 0.42, 4.2]}}, "undoped_seebeck_coefficient_microvolt_per_K": {"900 K": -551}, "undoped_seebeck_coefficient_with_scattering_by_density_of_states_microvolt_per_K": {"900 K": -1042}, "undoped_seebeck_coefficient_by_axis_microvolt_per_K": {"a": {"900 K": -577}, "c": {"900 K": 592}}, "undoped_conductivity_over_relaxation_time_1e18_per_ohm_m_s": {"900 K": 0.00015}, "undoped_conductivity_over_relaxation_time_by_axis_1e18_per_ohm_m_s": {"a": {"900 K": 0.00022}, "c": {"900 K": 1e-05}}, "undoped_carriers_of_each_sign_per_cm3": {"900 K": 1700000000000000.0}, "fermi_level_below_the_valence_band_top_eV": {"300 K": [-0.14, -0.08, -0.01, 0.07], "600 K": [-0.34, -0.22, -0.1, 0.04], "900 K": [-0.56, -0.38, -0.2, -0.01]}, "conductivity_mass_in_electron_masses": {"300 K": [0.94, 0.94, 0.96, 1.1], "600 K": [1.2, 1.2, 1.2, 1.3], "900 K": [1.4, 1.4, 1.4, 1.5]}, "seebeck_mass_in_electron_masses": {"300 K": [4.1, 4.1, 4.2, 4.5], "600 K": [4.2, 4.2, 4.2, 4.1], "900 K": [3.8, 3.8, 3.8, 3.7]}, "highest_power_factor_over_relaxation_time_1e10_W_per_m_K2_s": {"300 K": 37, "600 K": 70, "900 K": 86}, "doping_at_that_power_factor_per_cm3": {"300 K": 7e+20, "600 K": 1e+21, "900 K": 1e+21}, "seebeck_coefficient_at_that_power_factor_microvolt_per_K": {"300 K": 141, "600 K": 182, "900 K": 216}, "gap_of_these_bands_eV": 1.89}, "ground_state": {"method": "r²SCAN+rVV10", "program": "dft", "energy_above_hull_meV_per_atom": 0, "magnetic_order": "none"}, "notes_on_the_results": {"notes": ["The bands are r²SCAN's, corrected by a fit to HSE06's own levels at 51 k-points. Near the edges the fit misses a point that is left out of it by about 3 meV, on average.", "The bands have a gap of 1.89 eV, against a gap of 1.52 eV in r²SCAN with spin–orbit coupling.", "Within 0.3 eV of their top, the valence bands have maxima at a point near k = (0.41, 0, 0.5) (4 valleys), at Z (one valley, 0.07 eV lower) and at Z (one valley, 0.10 eV lower). Here k is in the reciprocal axes of the conventional cell. Valleys with a barrier of under 15 meV between them count as one. Where two bands cross, the interpolation can make the crossing look like a valley.", "The sums count the calculated bands' states within 1.2 eV of the band edges, with BoltzTraP2's limit on the Fermi function's argument (fd._FD_XMAX) set to 60. For the second set, our script finds the mean squared velocity at each energy in bins of 0.005 meV, on up to eight randomly shifted k-meshes.", "BoltzTraP2 interpolated the bands from 1,020 k-points that symmetry leaves distinct, and misses further points near the edges by about 1 meV. The crystal's lattice planes lie up to 9.2 Å apart, so each k-point near a band edge was put on a line of 16 across the zone, at right angles to those planes. As a check, the sums were repeated with lines of half as many, and with a Fourier series that is smoother from one line to the next, each time with other random shifts. That changes the given tables of Seebeck coefficients and conductivities by 1% or less, with a coefficient's size taken as at least 86 μV/K and at most 500.", "The undoped values hang on the gap, and the coefficient above all on the assumption that electrons and holes have the same relaxation time. At 900 K they hold only for a perfect crystal, since a real one's defects can outnumber so few carriers. At 300 and 600 K so few carriers cross the gap that they aren't given.", "The values without an axis are for grains of all orientations side by side. It can conduct under 5% as well along c as it does at best, so the coefficient there is of little use.", "The highest power factor is sought among the dopings of 10¹⁷ to 10²¹ per cm³ that give the coefficient the carriers' own sign, and leave the Fermi level within 0.5 eV of the gap. At 600 and 900 K it is still rising at one of those limits."]}, "run_times": {"this_property": ["r²SCAN single point, 2 runs (6 atoms): 3 s (64 k-points) and 9 s (256 k-points) on 4 vCPUs (AMD EPYC).", "r²SCAN single point with band energies, 3 runs (6 atoms, 64 k-points): from 6 s (bands at 10 k-points) to 10 s (bands at 63 k-points) on 4 vCPUs (AMD EPYC), summing to 24 s.", "r²SCAN+SOC single point with band energies, 4 runs (6 atoms, 64 k-points): from 9 s (bands at 40 k-points) to 15 s (bands at 97 k-points) on 16 vCPUs (AMD EPYC), summing to 49 s.", "r²SCAN+SOC single point with band energies, 2 runs (6 atoms, 64 k-points): 15 s (bands at 10 k-points) and 16 s (bands at 9 k-points) on 4 vCPUs (AMD EPYC).", "Gaussian-process model of a hybrid's correction to the bands, 3 runs: 1 to 2 s each on 4 vCPUs (AMD EPYC), summing to 4 s.", "HSE06+SOC single point with band energies, 2 runs (6 atoms, 36 k-points, light settings): 46 s (bands at 18 k-points) and 53 s (bands at 23 k-points) on 16 vCPUs (AMD EPYC).", "r²SCAN+SOC single point with band energies, 4 runs (6 atoms, 64 k-points): from 39 s (bands at 176 k-points) to 40 s (bands at 177 k-points) on 16 vCPUs (Intel Xeon), summing to 2.6 min.", "BoltzTraP2, band interpolation and Boltzmann transport, 3 runs (6 atoms, 6 bands): from 44 s (546 irreducible k-points) to 53 s (1,020 irreducible k-points) on 4 vCPUs (AMD EPYC), summing to 2.5 min.", "BoltzTraP2, band interpolation and search for valleys (6 atoms, 6 bands, 320 irreducible k-points): 14 s on 4 vCPUs (AMD EPYC).", "Together these used 97 vCPU-minutes."]}}